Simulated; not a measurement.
{"formula": "NbCoPt2", "space_group": "Pmmn", "property": "electric field gradients and quadrupole couplings", "method": {"name": "r²SCAN", "program": "dft", "known_error": "These runs use the DFT code's usual PAW data, as the ground state did."}, "notes": ["The gradients are for atoms at rest. Vzz is the tensor's principal value of largest size. A coupling is the size of eQVzz/h, for the isotope's tabulated quadrupole moment Q (Stone, IAEA, INDC(NDS)-0833, 2021).", "Spin–orbit coupling is left out, which can move the gradients at and beside Pt. In our tests it moved some heavy elements' by next to nothing, and Bi's in Bi₂Se₃ by over half.", "We haven't compared a gradient at Pt with measurement, so the known error doesn't cover it.", "The gradients are those of the magnetic state, whose order, uneven filling of the orbitals or slight distortion can give a site a gradient or an asymmetry that the structure's symmetry forbids. Where it makes a site's atoms differ, the largest is given. An NQR line leaves out the hyperfine field of that order, which would split it.", "The remaining notes are on the crystal's structure and ground state.", "r²SCAN can give a metal moments that are too large, or that the real one lacks, and can choose the wrong order."], "caution": "Some of these results are doubtful; see the notes after them.", "structure": {"origin_choice": 2, "cell": {"a": 4.455, "b": 5.462, "c": 4.838}, "sites": [["Nb", "2a", 0.25, 0.25, 0.1543], ["Co", "2b", 0.25, 0.75, 0.1766], ["Pt", "4e", 0.25, 0.0018, 0.6749]], "relaxed_in": "r²SCAN", "starting_structure": "a calculated one from the Alexandria database"}, "values": {"sites": {"Nb": {"Vzz_1e21_V_per_m2": 3.46, "asymmetry": 0.57, "isotope": "93Nb", "quadrupole_coupling_size_MHz": 26.8, "highest_NQR_line_MHz": 4.35}, "Co": {"Vzz_1e21_V_per_m2": 0.83, "asymmetry": 0.51, "isotope": "59Co", "quadrupole_coupling_size_MHz": 8.45, "highest_NQR_line_MHz": 1.76}, "Pt": {"Vzz_1e21_V_per_m2": 4.48, "asymmetry": 0.63, "Vzz_axis": "along its bonds to Co and Nb"}}}, "ground_state": {"method": "r²SCAN", "program": "dft", "energy_above_hull_meV_per_atom": 0, "magnetic_order": "antiferromagnetic"}, "notes_on_the_results": {"notes": ["By Löwdin's projections in the DFT code, Pt's d orbitals hold 8.89 electrons, and dxy + dx²−y² − (dxz + dyz)/2 − dz² is −0.01, with z along the axis of Vzz. These counts move charge from anions to cations, so they compare only between sites with like neighbours, and to about 0.03 electron. A positive imbalance makes Vzz more positive, but uneven p orbitals, which aren't counted, often outweigh it.", "The gradient at Pt is what is left of large parts that cancel.", "At Nb and Co, a coarser mesh of k-points may change the gradient by up to a quarter, or by 0.04 × 10²¹ V/m² where it is small."]}, "run_times": {"this_property": ["r²SCAN single point with electric field gradients (16 atoms, 792 k-points, spin-polarised): 3.7 min on 16 vCPUs (Intel Xeon).", "r²SCAN single point with electric field gradients on a coarser k-mesh as a check (16 atoms, 378 k-points, spin-polarised): 81 s on 16 vCPUs (Intel Xeon).", "r²SCAN single point (16 atoms, 392 k-points, spin-polarised): 50 s on 16 vCPUs (AMD EPYC).", "Together these used 95 vCPU-minutes."]}}